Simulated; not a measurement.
{"material": "amorphous SiO₂/largely crystalline HfO₂ with an oxide layer of Zr", "family": "dipole layers between amorphous silica and largely crystalline hafnia", "design": {"dopant": "Zr", "codopant": null, "share": 50}, "added_cations_1e14_per_cm2": {"Zr": 7.26}, "method": "Learned potentials made this structure. NEP89 quenched the two films, and PET-MAD relaxed them, and then, with every mass set to 25 u, melted the middle of the stack at 5000 K, held it at 3200 K for 4.5 ps, cooled it to 1400 K in 9 ps and then to 100 K, and relaxed it. r²SCAN at 500 eV (PAW, Γ point, dipole correction) then relaxed it for up to 12 steps, towards 0.12 eV/Å. Atoms tagged 0 stayed where the potentials put them, and those tagged 2 moved as one body. The undoped stacks' and crystalline oxides' values were calculated beforehand in the DFT code, with the same PAW files. A threshold shift is the vacuum step of a blank, which is the same stack with a layer of HfO₂, less this stack's.", "check_against_measurements": "This method missed its check: for six elements, differences between mean shifts were 0.32 V off, where 0.25 was allowed and predicting no change gives 0.44. That supports a large change's direction, and not its size. The other quantities are unchecked. No measured shift was compared for Zr.", "limits": "There is no silicon channel, gate metal or fixed charge, and the layer was put at the interface by hand. The potentials have no explicit long-range electrostatics. PET-MAD's energies favour large dipoles more than r²SCAN's do, so it probably exaggerates differences between layers. The slab's free faces can set its gap. The melt's height is fixed by an assumed volume for each oxide, which the added thickness mostly repeats.", "note": "This is one small glass. Its step scatters from glass to glass by 0.6 to 1.2 V, depending on the layer, so only the mean of many is a prediction. A state's shares are as the DFT code divides it among the atoms, and another division would give other shares.", "zero_of_the_shifts": "The blank only adds HfO₂ to HfO₂, which should shift nothing, yet its vacuum step lies 0.26 ± 0.05 V from that of the stack with no layer, for an unknown cause. So the zero of these shifts is unsure by about that much, and those from the blank were mostly more negative than the measured ones. This layer's mean shift is negative from the blank and positive from the stack with no layer, so the calculation doesn't show which way it moves a threshold.", "threshold_shift_of_all_cells_V": {"mean": -0.075, "standard_error": 0.065, "cells": 125, "mean_from_the_stack_with_no_layer": 0.199}, "r2SCAN": {"vacuum_step_hafnia_less_silica_eV": -1.3, "slab_gap_eV": 4.423, "highest_filled_state_shares": {"Si": 0.0, "O": 0.95, "Hf": 0.04, "Zr": 0.01}, "lowest_empty_state_shares": {"Si": 0.0, "O": 0.4, "Hf": 0.59, "Zr": 0.01}, "threshold_shift_V": -0.208, "largest_force_left_eV_per_angstrom": 0.05, "dopants": {"Zr": {"effective_coordination_number": 4.79, "oxygen_bond_angstrom": 2.052, "share_of_its_oxygens_on_Si": 0.3, "share_of_its_oxygens_on_Hf": 0.48}}, "Si_O_Si_bridges": 43, "oxygens_on_one_Si": 9, "O_O_bonds": 0}, "structure_from_the_learned_potentials": {"cell_angstrom": [10.5, 10.5, 29.0], "elements": "Si O O O O O O Si O Si O O Si O Si Si O O O O O O O Si O Si Si Si O Si O O Si O Si O O O Si Si O O O O O O Si Si O O O O O O Si Si O O O O O Si Si O O O O Si O Si O Si O Hf Hf O Hf Hf Hf O O Hf Hf O O Hf Hf O Hf O O O O O O O Hf O Hf Hf O O O Hf O O O O O O Hf O O Hf O O O Hf O O O Hf O O O Hf O Hf O O O O O O O Hf Hf O Hf Hf O O O O O Zr Zr O Zr O O Zr O O Zr O O O O O O O O O Zr Zr O Zr", "tags": "000101010101000101100110101010011100000101101001111000110010110010111110122221212221221211212122211112212211221111111222222112211121212112212111111111111111111111111111", "positions_angstrom": [[4.192, 7.309, 6.259], [10.113, 2.678, 6.935], [5.676, 0.878, 5.137], [9.91, 2.771, 10.952], [7.445, 2.252, 6.642], [4.566, 7.28, 12.177], [2.158, 2.069, 6.413], [5.035, 8.773, 11.734], [2.629, 6.923, 6.031], [0.221, 1.514, 11.557], [1.363, 6.406, 8.359], [2.229, 6.999, 10.728], [7.486, 5.762, 8.593], [6.693, 7.176, 8.48], [5.198, 10.013, 5.956], [8.437, 0.322, 9.788], [8.448, 8.192, 6.392], [7.483, 5.268, 10.098], [9.152, 8.473, 12.457], [10.499, 6.681, 5.992], [5.989, 3.708, 5.269], [3.821, 3.08, 10.111], [10.497, 8.029, 10.162], [3.377, 1.341, 7.209], [1.134, 9.424, 12.185], [1.363, 6.176, 6.731], [2.477, 9.162, 13.078], [5.959, 2.256, 6.019], [3.697, 9.605, 12.065], [1.162, 3.162, 7.095], [6.44, 9.789, 6.977], [3.34, 4.994, 11.89], [0.868, 6.659, 9.893], [9.875, 0.1, 10.79], [8.837, 1.728, 7.239], [5.156, 6.067, 5.899], [8.263, 9.516, 8.795], [6.666, 4.734, 7.639], [5.213, 7.354, 9.097], [10.032, 4.292, 11.576], [4.788, 8.552, 5.352], [6.048, 1.518, 13.158], [4.589, 6.099, 9.892], [4.737, 2.256, 7.119], [7.292, 0.56, 10.879], [1.644, 3.34, 8.65], [6.424, 5.077, 6.045], [7.039, 0.446, 12.519], [8.445, 0.595, 13.271], [0.672, 4.29, 12.705], [7.052, 6.472, 12.509], [8.926, 6.031, 7.91], [8.643, 1.626, 8.847], [3.774, 10.405, 6.625], [4.234, 3.686, 11.555], [7.158, 5.102, 11.692], [4.245, 7.67, 7.856], [7.83, 5.786, 5.544], [5.306, 8.635, 10.129], [1.404, 4.589, 6.408], [3.882, 6.731, 16.678], [10.278, 8.968, 11.475], [8.938, 6.659, 6.399], [8.978, 0.225, 6.627], [0.354, 1.529, 13.157], [2.813, 1.052, 8.706], [10.499, 5.402, 10.464], [2.465, 2.316, 9.643], [1.664, 1.626, 10.859], [3.638, 6.388, 11.204], [6.322, 9.385, 12.581], [8.029, 9.513, 7.185], [9.338, 6.704, 17.933], [9.538, 1.314, 23.437], [4.29, 9.147, 22.336], [0.792, 7.708, 23.86], [6.039, 1.312, 23.437], [2.729, 0.52, 16.047], [9.538, 6.563, 23.436], [4.471, 9.388, 19.994], [2.54, 8.031, 22.043], [7.788, 9.15, 22.339], [2.54, 6.56, 23.433], [4.33, 4.13, 20.263], [0.786, 5.268, 23.802], [0.789, 3.897, 22.334], [9.566, 5.294, 19.643], [7.784, 5.27, 23.809], [2.487, 0.223, 19.682], [4.25, 1.423, 20.122], [7.79, 2.462, 23.863], [4.366, 9.558, 16.594], [6.04, 2.783, 22.048], [7.813, 6.639, 20.065], [7.791, 7.712, 23.863], [4.289, 7.708, 23.862], [7.788, 3.9, 22.337], [6.2, 6.921, 18.079], [7.876, 8.038, 18.675], [6.06, 0.328, 19.768], [7.998, 1.439, 19.445], [2.54, 2.78, 22.042], [4.287, 2.459, 23.861], [4.415, 8.262, 18.143], [7.784, 0.021, 23.812], [9.527, 0.061, 21.852], [5.868, 1.612, 18.112], [9.464, 9.39, 18.263], [0.792, 2.459, 23.861], [2.535, 0.056, 21.851], [2.484, 5.287, 19.717], [4.9, 4.433, 14.986], [0.92, 6.568, 19.391], [4.176, 2.805, 18.62], [5.778, 4.21, 18.146], [9.066, 6.506, 14.876], [6.362, 7.167, 15.191], [0.79, 9.147, 22.335], [9.538, 8.035, 22.048], [6.035, 0.06, 21.851], [0.786, 0.018, 23.804], [4.289, 3.898, 22.334], [2.536, 5.306, 21.85], [7.906, 1.569, 16.526], [7.692, 4.13, 20.011], [6.04, 6.56, 23.436], [6.033, 5.309, 21.85], [5.956, 5.555, 19.739], [2.625, 10.136, 14.315], [0.746, 9.306, 20.208], [4.29, 0.017, 23.807], [7.755, 9.412, 20.254], [6.04, 8.033, 22.048], [2.786, 4.161, 18.166], [9.527, 5.31, 21.85], [7.591, 3.03, 18.064], [9.637, 0.293, 19.794], [9.539, 2.784, 22.048], [2.54, 1.311, 23.434], [0.624, 8.191, 18.302], [4.289, 5.266, 23.806], [0.789, 1.292, 19.633], [9.777, 3.093, 15.217], [0.731, 4.232, 20.277], [8.551, 4.45, 12.224], [9.296, 0.935, 15.122], [2.29, 6.66, 15.416], [7.772, 9.667, 15.35], [1.059, 3.185, 14.304], [4.106, 6.613, 19.536], [9.444, 4.012, 18.063], [9.505, 5.057, 16.145], [2.714, 2.378, 15.144], [4.846, 1.238, 15.673], [4.712, 2.602, 14.268], [1.118, 4.995, 15.442], [7.555, 4.526, 16.381], [3.621, 2.679, 12.643], [6.361, 9.459, 18.164], [2.403, 7.644, 13.69], [2.453, 9.114, 18.306], [2.935, 1.296, 17.954], [0.578, 0.575, 15.905], [1.08, 7.718, 16.422], [6.299, 0.077, 16.409], [7.83, 7.71, 13.927], [5.819, 4.111, 11.779], [5.784, 5.673, 16.24]]}, "structure_after_r2SCAN": {"cell_angstrom": [10.5, 10.5, 29.0], "elements": "Si O O O O O O Si O Si O O Si O Si Si O O O O O O O Si O Si Si Si O Si O O Si O Si O O O Si Si O O O O O O Si Si O O O O O O Si Si O O O O O Si Si O O O O Si O Si O Si O Hf Hf O Hf Hf Hf O O Hf Hf O O Hf Hf O Hf O O O O O O O Hf O Hf Hf O O O Hf O O O O O O Hf O O Hf O O O Hf O O O Hf O O O Hf O Hf O O O O O O O Hf Hf O Hf Hf O O O O O Zr Zr O Zr O O Zr O O Zr O O O O O O O O O Zr Zr O Zr", "tags": "000101010101000101100110101010011100000101101001111000110010110010111110122221212221221211212122211112212211221111111222222112211121212112212111111111111111111111111111", "positions_angstrom": [[4.192, 7.309, 6.259], [10.113, 2.678, 6.935], [5.676, 0.878, 5.137], [9.889, 2.671, 10.934], [7.445, 2.252, 6.642], [4.577, 7.218, 12.17], [2.158, 2.069, 6.413], [4.98, 8.719, 11.713], [2.629, 6.923, 6.031], [0.222, 1.415, 11.51], [1.363, 6.406, 8.359], [2.237, 6.862, 10.746], [7.486, 5.762, 8.593], [6.693, 7.176, 8.48], [5.198, 10.013, 5.956], [8.429, 0.315, 9.779], [8.448, 8.192, 6.392], [7.532, 5.247, 10.084], [9.066, 8.338, 12.403], [10.499, 6.681, 5.992], [5.989, 3.708, 5.269], [3.826, 3.081, 10.057], [10.486, 7.93, 10.152], [3.377, 1.341, 7.209], [1.05, 9.292, 12.193], [1.363, 6.176, 6.731], [2.402, 8.93, 13.021], [5.959, 2.256, 6.019], [3.595, 9.476, 12.026], [1.162, 3.162, 7.095], [6.44, 9.789, 6.977], [3.459, 4.893, 11.93], [0.877, 6.577, 9.898], [9.861, 0.02, 10.759], [8.837, 1.728, 7.239], [5.156, 6.067, 5.899], [8.263, 9.516, 8.795], [6.666, 4.734, 7.639], [5.213, 7.354, 9.097], [10.062, 4.187, 11.555], [4.788, 8.552, 5.352], [6.125, 1.404, 13.234], [4.615, 6.075, 9.882], [4.737, 2.256, 7.119], [7.282, 0.532, 10.873], [1.644, 3.34, 8.65], [6.424, 5.077, 6.045], [7.044, 0.328, 12.502], [8.474, 0.4, 13.212], [0.706, 4.126, 12.681], [7.007, 6.343, 12.506], [8.926, 6.031, 7.91], [8.643, 1.626, 8.847], [3.774, 10.405, 6.625], [4.318, 3.582, 11.518], [7.193, 5.007, 11.659], [4.245, 7.67, 7.856], [7.83, 5.786, 5.544], [5.277, 8.631, 10.117], [1.404, 4.589, 6.408], [3.806, 6.417, 16.574], [10.206, 8.859, 11.453], [8.938, 6.659, 6.399], [8.978, 0.225, 6.627], [0.356, 1.368, 13.1], [2.813, 1.052, 8.706], [10.535, 5.296, 10.449], [2.464, 2.312, 9.634], [1.662, 1.588, 10.827], [3.669, 6.289, 11.211], [6.256, 9.332, 12.55], [8.029, 9.513, 7.185], [9.3, 6.292, 17.828], [9.48, 0.821, 23.352], [4.232, 8.655, 22.251], [0.734, 7.216, 23.775], [5.981, 0.82, 23.352], [2.643, 0.295, 15.972], [9.48, 6.071, 23.351], [4.447, 8.926, 19.92], [2.482, 7.538, 21.958], [7.73, 8.658, 22.254], [2.482, 6.068, 23.348], [4.274, 3.665, 20.182], [0.728, 4.775, 23.718], [0.731, 3.404, 22.249], [9.533, 4.84, 19.564], [7.726, 4.777, 23.724], [2.43, -0.232, 19.624], [4.2, 0.963, 20.057], [7.732, 1.97, 23.778], [4.303, 9.258, 16.56], [5.982, 2.29, 21.963], [7.765, 6.179, 19.95], [7.732, 7.219, 23.779], [4.23, 7.216, 23.777], [7.73, 3.407, 22.252], [6.121, 6.512, 18.023], [7.813, 7.61, 18.584], [6.012, -0.124, 19.696], [7.949, 0.99, 19.362], [2.481, 2.288, 21.957], [4.229, 1.967, 23.777], [4.348, 7.876, 18.049], [7.726, -0.472, 23.727], [9.469, -0.432, 21.767], [5.819, 1.177, 18.063], [9.407, 8.952, 18.172], [0.734, 1.966, 23.776], [2.477, -0.436, 21.766], [2.438, 4.83, 19.627], [4.79, 4.225, 14.876], [0.871, 6.087, 19.249], [4.138, 2.358, 18.554], [5.722, 3.788, 18.062], [9.025, 6.297, 14.844], [6.32, 6.934, 15.187], [0.732, 8.654, 22.25], [9.48, 7.542, 21.963], [5.976, -0.433, 21.767], [0.728, -0.475, 23.72], [4.231, 3.405, 22.25], [2.478, 4.813, 21.765], [7.832, 1.245, 16.467], [7.63, 3.661, 19.946], [5.981, 6.068, 23.351], [5.975, 4.816, 21.765], [5.885, 5.115, 19.66], [2.6, 9.794, 14.327], [0.664, 8.823, 20.126], [4.232, -0.475, 23.722], [7.699, 8.946, 20.169], [5.982, 7.541, 21.963], [2.757, 3.713, 18.078], [9.469, 4.817, 21.766], [7.534, 2.634, 18.015], [9.568, -0.171, 19.719], [9.481, 2.292, 21.963], [2.481, 0.818, 23.35], [0.569, 7.759, 18.231], [4.231, 4.774, 23.721], [0.726, 0.815, 19.588], [9.678, 2.85, 15.139], [0.674, 3.772, 20.188], [8.593, 4.388, 12.207], [9.232, 0.716, 15.076], [2.228, 6.398, 15.29], [7.701, 9.403, 15.241], [0.984, 2.98, 14.283], [4.047, 6.156, 19.444], [9.36, 3.614, 17.971], [9.399, 4.803, 16.097], [2.652, 2.124, 15.035], [4.759, 1.005, 15.681], [4.658, 2.373, 14.244], [1.02, 4.761, 15.421], [7.474, 4.237, 16.301], [3.73, 2.487, 12.526], [6.332, 9.052, 18.056], [2.314, 7.382, 13.548], [2.413, 8.645, 18.302], [2.852, 0.869, 17.922], [0.532, 0.382, 15.834], [1.062, 7.468, 16.325], [6.186, -0.258, 16.343], [7.803, 7.541, 13.942], [5.907, 3.963, 11.688], [5.736, 5.387, 16.155]]}, "run_times": ["melt and quench of 2 cells with the learned potential PET-MAD, 64 runs (168 atoms): 2,068 to 5,684 s each on 4 vCPUs (AMD EPYC, Intel Xeon).", "r²SCAN relaxation, 127 runs (168 atoms): 86 to 1,013 s each on 16 vCPUs (AMD EPYC, Intel Xeon).", "HSE06 single point, 4 runs (168 atoms): 453 to 601 s each on 16 vCPUs (AMD EPYC)."]}